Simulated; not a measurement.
{"formula": "BaZn2(PO4)2", "space_group": "P2_1/c", "property": "point defect", "of": {"defect": "Dy on Ba's site"}, "method": {"name": "HSE06 supercell at one k-point, with the atoms held where r²SCAN left them after a search in PBEsol, and corrected for its size, with the 4f electrons of Dy held in the core, as many as Dy³⁺ has", "program": "VASP 6.6.1, with our DFT code for the band gap and the permittivities, and pydefect 0.10.1 for the correction", "known_error": "This sort of defect wasn't checked systematically, but donors' levels deeper than 0.1 eV were 0.3 eV from measured ones on average, and anion vacancies' 0.5 eV; any level at which the 4f shell of Dy gains or loses an electron is missing, and so is any charge that needs one."}, "notes": ["Charges from +1 to −1 were calculated, in a supercell of 104 atoms whose images lie 12.4 Å apart. There, at one mean-value k-point, away from Γ, VASP relaxed eleven defect structures with PBEsol, and then, with r²SCAN, the best at each charge that the defect held. A relaxation stops, often at its first step in the second functional, once it is predicted to gain under 4 meV more in the first or 8 meV in the second, and that gain is counted. One that runs out of steps may have up to 50 meV left. The size correction (after Kumagai and Oba) uses a static permittivity of 6.7 to 7.2 by axis.", "This Dy has its usual valence at a charge of +1, so at −1 the last electrons may be trapped on the host's atoms beside it. Only the nearest neighbours are listed, so longer bonds may be left out.", "The remaining notes are on the crystal's structure and ground state.", "The gap in r²SCAN is typically 20 to 30% too narrow, by our tests."], "caution": "Some of these results are doubtful; see the notes after them.", "values": {"host_band_gap_eV": 6.11, "stable_charges": null, "transition_levels": [{"charges": "+1/-1", "above_valence_band_eV": null, "below_conduction_band_eV": null}]}, "structure": {"cell": {"a": 8.594, "b": 9.773, "c": 9.141, "beta": 91.41}, "sites": [["Ba", "4e", 0.2466, 0.0843, 0.1041], ["Zn", "4e", 0.085, 0.6814, 0.0586], ["Zn", "4e", 0.4271, 0.0745, 0.7102], ["P", "4e", 0.0578, 0.0888, 0.742], ["P", "4e", 0.4528, 0.7029, 0.0734], ["O", "4e", 0.0058, 0.0513, 0.3076], ["O", "4e", 0.045, 0.6328, 0.6294], ["O", "4e", 0.0521, 0.1921, 0.6159], ["O", "4e", 0.226, 0.0799, 0.8042], ["O", "4e", 0.297, 0.6528, 0.0096], ["O", "4e", 0.4216, 0.1933, 0.5443], ["O", "4e", 0.4446, 0.6462, 0.6237], ["O", "4e", 0.4947, 0.1111, 0.2962]], "relaxed_in": "r²SCAN", "starting_structure": "a measured one from the Crystallography Open Database"}, "ground_state": {"method": "r²SCAN", "program": "our DFT code", "energy_above_hull_meV_per_atom": 0, "magnetic_order": "none"}, "notes_on_the_results": {"notes": ["VASP then ran HSE06 on three of the defect's structures and on the perfect cell, with the atoms held. Those are the states that were stable in r²SCAN or might become so, and the hybrid hasn't tested any other charge. The valence-band top is the perfect cell's highest level, moved by r²SCAN's step from its k-point to the true top, and the gap of 6.1 eV is HSE06's by our DFT code.", "As the Fermi level rises through the gap, the defect's charge seems to go from +1 to −1. (+1/−1) isn't settled: at a charge of 0, the study in r²SCAN, with self-interaction taken out, traps its electron, and the hybrid binds it less than that study does, and by under 0.6 eV if at all, on a structure from that study. Whatever that state's energy, the charges +1 and −1 cross 5.49 eV above the valence-band top and 0.62 eV below the conduction-band bottom, so the donor level is at least that deep. The charge of −1 may not be stable at all, since the state at a charge of 0 may lie lower.", "Counting from the valence-band top, the study from r²SCAN's energies, in the same gap, has (+1/0) at 5.10 eV; (0/−1) unsettled at 5.75 eV. That study's energy at a charge of 0 isn't plain r²SCAN's, whose self-interaction tends to spread a carrier. The trapped electron's energy is taken from its orbital, as calculated in the same structure without that carrier. Not all of that study's levels are settled.", "At a charge of +1, it has 8 O at 2.36 to 3.38 Å, where Ba had 8 O at 2.71 to 3.29 Å. At a charge of −1, it has 5 O at 2.10 to 2.92 Å, where Ba had 8 O at 2.71 to 3.29 Å (of which 3 O are now 3.29 to 3.60 Å away), and lies 0.8 Å off the site, and 2 O atoms have moved 1.2 to 1.5 Å off their sites.", "With self-interaction taken out, the study in r²SCAN traps an electron 1.01 eV from the conduction-band bottom, at a charge of 0. Methods can differ by half an eV or more on such a carrier, even on one structure.", "The 4f electrons of Dy are held in the core, so any band edge, level or trapping that they would bring is left out. At a charge of −1 the extra electrons spread widely from each of the search's usual starting structures that settled in PBEsol, whose conduction band lies too low. So four distorted starting structures were relaxed again at a k-point where that band lies 0.47 eV higher. The lowest structure that kept those electrons localised was relaxed in r²SCAN at the usual k-point, and kept them there too.", "These further numbers aren't settled. A state at a charge of 0 isn't counted, since a carrier is bound less than in r²SCAN with its self-interaction taken out. If it is counted, then by HSE06's own states, at +1, 0 and −1, the metastable (+1/0) lies 0.38 eV below the conduction-band bottom.", "HSE06 often makes so wide a gap too narrow, by a few tenths of an eV or, in the widest, by over 2 eV, so levels may lie further from one edge or both than is given, and one just inside the true gap may be missed."]}, "run_times": {"this_property": ["Our DFT code, r²SCAN single point (52 atoms, 16 k-points): 14 s on 16 vCPUs (AMD EPYC).", "Our DFT code, HSE06 single point (52 atoms, 8 k-points): 2.9 min on 32 vCPUs (AMD EPYC).", "Our DFT code, r²SCAN single point with band energies (52 atoms, 36 k-points, bands at 4 k-points): 22 s on 16 vCPUs (AMD EPYC).", "Our DFT code, r²SCAN DFPT Γ-point phonons, permittivity and Born charges with their ground state (52 atoms, 16 k-points, further k-points of its own for the field's response): 4.6 min on 16 vCPUs (AMD EPYC).", "pydefect, finite-size charge corrections, 21 runs: 2 to 4 s each on 4 vCPUs (AMD EPYC), summing to 51 s.", "Its runs, timed or not, include those on the perfect crystal, and the semilocal search for the defect's structures."]}}